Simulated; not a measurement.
{"formula": "Al2(SeO4)3", "space_group": "Pbcn", "property": "Bader charges", "method": {"name": "r²SCAN, with Bader's analysis of the density", "program": "our DFT code", "known_error": "In our tests on over 100 crystals, our DFT code's and VASP's mean charges of an element differed by 0.01 e in the median, and by about 0.3 e at most, in perchlorates, where our DFT code's match a calculation with all the electrons."}, "notes": ["Sites are numbered by element in the order of the structure's list, and are given only where an element's atoms differ by 0.05 e or more.", "A Bader charge is not an oxidation state: in a salt it's usually smaller, and in an alloy it also counts how the atoms share the space.", "Our own script averages the atoms' charges, and gives any maximum of the density on a bond between two like atoms of a non-metal or metalloid to those atoms.", "The remaining notes are on the crystal's structure and ground state.", "The gap in r²SCAN is typically 20 to 30% too narrow, by our tests."], "caution": "The crystal's structure or ground state is in some doubt; see the notes after the results.", "structure": {"cell": {"a": 11.736, "b": 8.598, "c": 8.584}, "sites": [["Al", "8d", 0.1211, 0.2497, 0.0403], ["Se", "4c", 0, 0.5197, 0.25], ["Se", "8d", 0.1482, 0.0911, 0.377], ["O", "8d", 0.0201, 0.1532, 0.4125], ["O", "8d", 0.0476, 0.3732, 0.8907], ["O", "8d", 0.1056, 0.411, 0.1902], ["O", "8d", 0.1512, 0.0989, 0.8878], ["O", "8d", 0.1899, 0.1297, 0.199], ["O", "8d", 0.2319, 0.1694, 0.5063]], "relaxed_in": "r²SCAN", "starting_structure": "a calculated one from the Materials Project"}, "values": {"mean_charges_e": {"Al": 2.63, "Se": 3.15, "O": -1.23}, "charges_of_unlike_sites_e": {"O1": -1.26, "O2": -1.26, "O3": -1.21, "O4": -1.22, "O5": -1.2, "O6": -1.21}, "mean_basin_volumes_Å3": {"Al": 3.2, "Se": 7.8, "O": 15.3}}, "ground_state": {"method": "r²SCAN", "program": "our DFT code", "energy_above_hull_meV_per_atom": 21, "magnetic_order": "none"}, "notes_on_the_results": {"notes": ["The remaining notes are on the crystal's structure and ground state.", "The crystal lies 21 meV per atom above another structure of this formula, one from the Materials Project in space group R-3."]}, "run_times": {"this_property": ["Our DFT code, r²SCAN single point with Bader charges (68 atoms, 54 k-points): 65 s on 16 vCPUs (Intel Xeon)."]}}